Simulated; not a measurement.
{"material": "amorphous Zn₅₀Ga₂₃Sn₁₅W₁₂ oxide", "nominal_atomic_percent": {"Ga": 9.18, "O": 60.08, "Sn": 5.99, "W": 4.79, "Zn": 19.96}, "how_its_cells_were_made": "The learned potential PET-MAD-S 1.6 cooled 6 melts of about 100 atoms (starting temperature 2900 to 3300 K) at 63 to 73 K/ps, with its pressure corrected to DFT's, to 45% of their starting temperature, and then to 300 K in a few ps. VASP, in r²SCAN+rVV10 without spin, then relaxed each glass's atoms and volume at 0 K. Springs kept the hot anions from pairing. So fast a quench leaves more disorder than a real glass has, and the composition may really crystallise or unmix.", "cells": 6, "density": {"method": "The volume that VASP's r²SCAN+rVV10 gave after the learned potential's quench.", "known_error": "It was 4% from the measured density (root mean square) in 45 oxide glasses and dense films.", "g_per_cm3": 6.03}, "thermal_conductivity": {"method": "Calculated by the harmonic theory of Allen and Feldman, in r²SCAN+rVV10 without spin, by our plane-wave PAW DFT code. That relaxed each cell's atoms again at its volume, to 0.003 eV/Å, and found its force constants by perturbation theory, at 500 eV and Γ. They were interpolated to 4×4×4 wavevectors, with the long-ranged forces of the Born charges. A mode's diffusivity sums its couplings to the others by the heat flux, and we gave that sum's delta function a Gaussian's standard deviation of 0.97 to 1.1 meV, which is four spacings of the lower half of the modes. The modes have Bose–Einstein statistics, and the structure is frozen at every temperature. Anharmonicity, the long free paths of sound waves, any electrons' heat and a film's interfaces are left out.", "known_error": "It usually reads low, and it failed its check on films. For about 55 bulk oxide glasses at room temperature, it gave a median 0.8 of the measured value, and 0.65 to 1.1 for eight in ten. About a quarter of those were measured as diffusivities, which we multiplied by our own heat capacities. For 19 oxide and nitride films the median was 0.8 too, but that range was 0.5 to 1.6, and it predicted the changes between one laboratory's films no better than assuming none. In–Zn and In–Ga–Zn oxides read 0.45 to 0.75, and no oxide of Hf or Zr could be checked. Other temperatures are nearly unchecked, and the cold values can be much lower still, as Si₃N₄'s was at 100 K.", "numerical_tests": "In tests on three to fourteen oxide cells each, other k-points, a higher cutoff or HSE06 moved the value at 300 K by under 2%. Twice the atoms moved Al₂O₃'s by 2%, and SiO₂'s by −1 ± 8%. VASP's force constants, with our own sum, agreed within 3% in two cells.", "cautions": ["Some of these results are doubtful; see the notes after them."], "at_300_k_w_per_m_k": 0.727, "its_standard_error_over_the_cells": 0.01, "by_cell_at_300_k_w_per_m_k": {"1": 0.713, "2": 0.758, "3": 0.712, "4": 0.754, "5": 0.732, "6": 0.689}, "thermal_diffusivity_at_300_k_mm2_per_s": 0.284, "by_temperature_w_per_m_k": {"100 K": 0.424, "150 K": 0.549, "200 K": 0.631, "250 K": 0.687, "300 K": 0.727, "400 K": 0.775, "500 K": 0.802, "600 K": 0.818}, "notes_on_the_results": {"cautions": ["In cell 5, the Bragg reflections are near or over our limit for a glass, so there may be some crystalline order."]}}, "minimum_thermal_conductivity": {"method": "Cahill and Pohl's formula, for comparison, with the speeds of sound from Voigt's averages of VASP's r²SCAN+rVV10 elastic constants. For those a learned potential proposed how the ions follow a strain.", "known_error": "For about 75 oxides and nitrides, the value at 300 K was a median 1.0 times the measured one, and 0.7 to 1.6 for eight in ten. Such cells' Young's moduli average about a fifth under the measured ones, so the speeds are probably a tenth low.", "longitudinal_and_transverse_speeds_km_per_s": [4.76, 2.45], "at_300_k_w_per_m_k": 0.9, "at_high_temperature_w_per_m_k": 1.0}, "thermodynamics": {"method": "Our harmonic sums over the same r²SCAN+rVV10 modes of our DFT code, at constant volume.", "known_error": "They weren't checked against measurements. They leave out anharmonicity, expansion, the glass transition and the configurational entropy.", "heat_capacity_j_per_g_k": {"100 K": 0.195, "150 K": 0.278, "200 K": 0.342, "250 K": 0.389, "300 K": 0.424, "400 K": 0.469, "500 K": 0.495, "600 K": 0.511}, "vibrational_entropy_at_300_k_j_per_k_and_mole_of_atoms": 21.6, "zero_point_energy_mev_per_atom": 65.9}, "vibrations": {"method": "Our sums over the same harmonic r²SCAN+rVV10 modes and Allen–Feldman diffusivities of our DFT code, with the cells pooled. A participation ratio is 1 where all atoms share a mode's energy equally.", "known_error": "They weren't checked against measurements. In four cells of various glasses, VASP's wavenumbers agreed within about 5 cm⁻¹ (root mean square). So small a cell describes the lowest band poorly, and overstates a localised mode's participation ratio.", "columns": ["per cent of the modes", "their mean diffusivity in mm²/s", "per cent of the conductivity at 300 K", "their mean participation ratio at Γ", "per cent of the infrared intensity at Γ, by the Born charges of every cell"], "by_wavenumber_per_cm": {"0 to 100": [11.6, 0.463, 24.4, 0.27, 1.3], "100 to 200": [21.8, 0.357, 34.3, 0.36, 5.9], "200 to 300": [16.3, 0.263, 17.6, 0.4, 10.8], "300 to 400": [12.4, 0.191, 8.7, 0.3, 15.6], "400 to 500": [10.3, 0.173, 5.6, 0.19, 18.4], "500 to 600": [9.8, 0.181, 4.7, 0.18, 18.0], "600 to 700": [7.8, 0.159, 2.7, 0.13, 12.0], "700 to 800": [5.8, 0.138, 1.4, 0.1, 10.0], "800 to 900": [2.6, 0.106, 0.4, 0.06, 5.7], "900 to 1000": [1.5, 0.026, 0.0, 0.04, 2.1], "1000 to 1100": [0.1, 0.001, 0.0, 0.03, 0.0]}}, "dielectric_response": {"method": "Perturbation theory in r²SCAN+rVV10 by our DFT code, on a shifted 2×2×2 mesh, with the ions' part from the harmonic modes at Γ. One soft mode can dominate that part in a cell, so these are medians over every cell.", "known_error": "These weren't themselves checked against measurements. In 356 oxide cells both constants were a median 2% above those of a method in VASP, whose static constant erred by about 25% against measured oxides. That one was 1.6 to 1.8 times too high for five of nine films with much La or Zr, and only 0.4 to 0.6 of the four highest measured constants, those of Nb₂O₅, SrTa₂O₆, LaLuO₃ and a bismuth borate.", "electronic_dielectric_constant": 3.99, "static_dielectric_constant": 13.9, "mean_born_charges_e": {"Ga": 3.0, "O": -2.02, "Sn": 4.05, "W": 5.28, "Zn": 2.22}}, "run_times": ["r²SCAN+rVV10 relaxation, perturbation theory with a field and Allen–Feldman sums in our DFT code, 6 runs (96 to 103 atoms): 488 to 681 s each on 16 vCPUs (AMD EPYC)."]}